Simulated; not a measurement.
{"material": "amorphous Ta₅₉Ge₄₁ oxide", "family": "optical oxide films and glasses", "design": {"base": "Ta", "second": "Ge", "second_percent": 41, "third": null, "third_percent": 0, "fourth": null, "fourth_percent": 0}, "nominal_atomic_percent": {"Ge": 12.44, "O": 69.65, "Ta": 17.91}, "method": "The learned potential PET-MAD-S 1.6 cooled 6 melts of about 100 atoms (starting temperature 3900 to 4300 K) at 86 to 95 K/ps, with its pressure corrected to DFT's, to 45% of their starting temperature, and then to 300 K in a few ps. r²SCAN+rVV10 then relaxed each glass's atoms and volume at 0 K. Springs kept the hot anions from pairing. So fast a quench leaves more disorder than a real glass has, and the composition may really crystallise or unmix. VASP then calculated the cells in r²SCAN+rVV10 at one k-point, without spin. A cell counts as relaxed if no force is over 0.15 eV/Å. A learned potential proposes how the ions follow a strain or a field, and directions in which it slides are pinned. That can leave one cell's modulus a fifth too high. The moduli are Voigt's averages, an upper bound. Neighbours are counted within 1.32 times the cation's usual distance to its three nearest anions, and their means are over the cations. The mean bond length averages each kind of bond's median. The formation energy is from the elements' crystals and molecules, whose runs had their own cutoff and k-meshes, with no correction. The electrons' responses are plain r²SCAN's. The spectrum is of independent electrons on a finer mesh, with the empty bands raised by HSE06's shift. Tauc's line is fitted where α is 30,000 to 200,000 per cm, and no gap is given where it ends well below the cells' lowest transitions. The index is at 633 nm, from ε∞ in a finite field, with that spectrum's dispersion.", "check_against_measurements": {"summary": "Against measurements on dense films and bulk glasses of oxides and oxynitrides, this method's mean error, and its root-mean-square error in a change, were: density 1% low and 5% (45 cases); Young's modulus 18% low and 21% (29 cases); index 1% high and 3% (34 cases); dielectric constant κ 3% low and 37% (76 cases); Tauc gap 13% low and 23% (31 cases, and 1 with no value). Over amorphous materials of all sorts, they were 1% high and 2% for 50 bond lengths, and 1% high and 13% for 53 coordination numbers. No formation energy or thermal conductivity was compared.", "properties": {"density": {"bar": "met", "least_change_taken_as_resolved": "12%"}, "Young's modulus": {"bar": "missed, with an error in a change of 21% (23% among films), against a bar of 11% and 64% for predicting no change", "least_change_taken_as_resolved": "26%"}, "refractive index": {"bar": "missed, with an error in a change of 4.1% among films, against a bar of 3.5% and 19% for predicting no change", "least_change_taken_as_resolved": "7%"}, "dielectric constant κ": {"bar": "missed, with an error in a change of 37% (45% among films), against a bar of 15% and 90% for predicting no change", "least_change_taken_as_resolved": "57%"}, "Tauc gap": {"bar": "missed, with an error in a change of 23%, against a bar of 9% and 39% for predicting no change", "least_change_taken_as_resolved": "26%"}, "mean bond length": {"bar": "missed, with an error in a change of 2.7% among films, against a bar of 2% and 22% for predicting no change", "least_change_taken_as_resolved": "4%"}, "mean coordination number": {"bar": "missed, with an error in a change of 13% (15% among films), against a bar of 10% and 69% for predicting no change", "least_change_taken_as_resolved": "17%"}}}, "density_g_per_cm3": {"mean": 6.013, "standard_error": 0.102, "cells": 6}, "youngs_modulus_gpa": {"mean": 71.036, "standard_error": 4.611, "cells": 6}, "refractive_index": {"mean": 1.932, "standard_error": 0.018, "cells": 4}, "static_dielectric_constant": {"mean": 12.895, "standard_error": 0.514, "cells": 4}, "tauc_gap_ev": {"mean": 4.886, "standard_error": 0.066, "cells": 4}, "mean_coordination": {"mean": 5.038, "standard_error": 0.039, "cells": 6}, "mean_bond_length_angstrom": {"mean": 1.884, "standard_error": 0.004, "cells": 6}, "formation_energy_ev_per_atom": {"mean": -2.524, "standard_error": 0.01, "cells": 6}, "reuss_lower_bound_on_youngs_modulus_gpa": 56.231, "neighbours": {"Ge": {"O": {"number": 4.147, "median_distance_angstrom": 1.754}}, "O": {"Ge": {"number": 0.74, "median_distance_angstrom": 1.754}, "Ta": {"number": 1.455, "median_distance_angstrom": 1.95}}, "Ta": {"O": {"number": 5.657, "median_distance_angstrom": 1.95}}}, "spectrum": {"note": "Near and below the gap it includes the defect states that so fast a quench leaves.", "photon_energy_ev": [3.9, 4.4, 4.9, 5.4, 5.9, 6.4, 6.9, 7.4, 7.9], "epsilon_2": [0.0, 0.0, 0.033, 0.544, 1.877, 3.468, 4.457, 4.505, 3.98]}, "notes_on_the_results": {"remarks": ["HSE06's highest filled and lowest empty levels at Γ, which may be a defect's, lie 4.72, 4.79, 5.06, 4.67 eV apart in the cells. It puts the six levels on each side of the gap 1.12 eV further apart, on average, than r²SCAN does.", "Tauc's line is fitted to the cells' mean r²SCAN spectrum of independent electrons, raised by that much, where α is 30,000 to 200,000 cm⁻¹. α first reaches 10,000 cm⁻¹ at 5.05 eV and 100,000 cm⁻¹ at 5.55 eV.", "The cells' own indices are 1.981, 1.917, 1.895, 1.932, and those cells' mean density is 6.091 g/cm³."]}, "run_times": ["melt and quench on the learned potential PET-MAD-S 1.6 (with VASP's single points, to correct its pressure), 6 runs (99 to 102 atoms): 7,364 to 14,751 s each on 4 vCPUs (AMD EPYC, Intel Xeon).", "r²SCAN+rVV10 relaxation in VASP, 6 runs (99 to 102 atoms): 815 to 3,413 s each on 16 vCPUs (AMD EPYC, Intel Xeon).", "r²SCAN response to a field in VASP, 4 runs (99 to 102 atoms): 3,053 to 3,814 s each on 16 vCPUs (AMD EPYC, Intel Xeon).", "r²SCAN response to a field in VASP (again, by damped steps, as the Born charges had missed their sum rule), 2 runs (99 atoms): 4,432 to 5,029 s each on 16 vCPUs (AMD EPYC).", "r²SCAN+rVV10 force constants in VASP, 4 runs (99 to 102 atoms): 1,344 to 2,083 s each on 16 vCPUs (AMD EPYC, Intel Xeon).", "r²SCAN+rVV10 elastic constants in VASP, 6 runs (99 to 102 atoms): 1,736 to 2,573 s each on 16 vCPUs (AMD EPYC, Intel Xeon).", "HSE06 levels in VASP, 4 runs (99 to 102 atoms): 267 to 414 s each on 16 vCPUs (AMD EPYC).", "r²SCAN optical spectrum in VASP, 4 runs (99 to 102 atoms): 543 to 888 s each on 16 vCPUs (AMD EPYC, Intel Xeon)."]}